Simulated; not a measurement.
{"formula": "RbSe3S", "space_group": "P-1", "property": "refractive index and optical absorption", "method": {"name": "r²SCAN+rVV10 by independent particles, moved to HSE06's gap, without excitons, local fields, phonons or spin–orbit coupling", "program": "dft", "known_error": "In our tests on 54 crystals with direct gaps over 1.2 eV, it missed the refractive index measured below the gap by 3% on average, while Abbe numbers were about a quarter too high, and absorption near the edge was often only half the measured."}, "notes": ["Local fields, which are strong in a molecule or a molecular ion, would lower the index most along its bonds, and can halve the birefringence.", "Coordinates of k are in the reciprocal axes of the conventional cell."], "caution": "The crystal's structure or ground state is in some doubt; see the notes after the results.", "structure": {"cell": {"a": 6.119, "b": 6.681, "c": 8.327, "alpha": 98.4, "beta": 109.84, "gamma": 91.95}, "sites": [["Rb", "2i", 0.1696, 0.2406, 0.3317], ["Se", "2i", 0.1132, 0.7124, 0.1702], ["Se", "2i", 0.2374, 0.768, 0.469], ["Se", "2i", 0.487, 0.7461, 0.1277], ["S", "2i", 0.4103, 0.68, 0.8602]], "relaxed_in": "r²SCAN+rVV10", "starting_structure": "a calculated one from the Alexandria database"}, "values": {"refractive_index_at_long_wavelengths": 2.78, "electronic_permittivity": 7.96, "refractive_index_at_589_nm": 2.66, "refractive_index_at_589_nm_by_polarisation": {"nearly perpendicular to the bc plane": 2.24, "at 16° from b": 2.52, "at 8° from c": 3.19}, "birefringence_at_long_wavelengths": 1.175, "birefringence_at_589_nm": 0.953, "abbe_number": null, "onset_of_direct_absorption_at_1_per_μm_eV": 0.86, "onset_above_band_gap_eV": 0.38, "onset_of_direct_absorption_at_10_per_μm_eV": 1.13, "direct_absorption_at_589_nm_per_μm": 12, "efficiency_of_an_ideal_solar_cell_0.5_μm_thick_by_direct_absorption_percent": 10.5}, "ground_state": {"method": "r²SCAN+rVV10", "program": "dft", "energy_above_hull_meV_per_atom": 77, "magnetic_order": "none"}, "notes_on_the_results": {"notes": ["Every transition is moved up by 0.38 eV, which makes the least direct gap 0.86 eV, as in HSE06. The band gap in HSE06 is 0.48 eV, and without phonons nothing is absorbed between the two.", "The transition across r²SCAN+rVV10's least direct gap, at a point near k = (0.21, 0.45, −0.35), is weak: its Kane energy 2|p|²/m is 0.22 eV, as a mean over polarisations. The first transition at that point whose mean Kane energy is 1 eV or more lies 1.54 eV higher.", "Some polarisation reaches 1 per μm at 0.86 eV, and at 1.03 eV all of them do, a spread of 0.17 eV. The first polarisation lies at 50° from b and the last at 43° from b, 88° apart.", "Up to 8 eV, the mean ε₂, smoothed by 0.1 eV, has 5 peaks, of which the lowest in energy and the most prominent are 5.3 at 1.0 eV, 6.4 at 3.2 eV, 4.8 at 6.3 eV and 4.8 at 7.7 eV.", "Light of 589 nm lies above the direct gap, so the index there is the real part of a complex one, which we haven't tested and which can change fast with the wavelength. The mean index doesn't rise from 656 nm to 486, where it is 2.60 and 2.55, so it has no Abbe number.", "The mean indices, the absorption, its onsets and the efficiency are from n and k averaged over the three principal polarisations, whose permittivities are the eigenvalues of the complex tensor. The electronic permittivity is the mean of those eigenvalues in the static limit, and so needn't be the mean index squared. At 589 nm the three polarisations have indices of 2.28, 2.53 and 3.17, and coefficients 4πk/λ of 4.1, 13 and 20 per μm. The principal polarisations aren't all linear here, so their indices differ from those of linear ones, which give the birefringence. The onsets that are given for single polarisations are for linear ones, which needn't be these. Where the polarisations differ much, a real film or powder can be far from their mean, depending on its grains' size and orientation.", "Sunlight (AM1.5G) offers 66.8 mA/cm² above the band gap of 0.48 eV, of which a film 500 nm thick on a mirror, with no reflection at its front, absorbs 52.2 by direct transitions. With only the radiative loss of a perfect absorber with that gap, a film's efficiency would be 10.5%.", "The onsets share the error of HSE06's gap. In our tests on 27 semiconductors to which it gave under 1 eV, HSE06 missed the measured gap by 0.2 eV on average.", "The remaining notes are on the crystal's structure and ground state.", "The crystal's relaxation moved far from the starting structure.", "In r²SCAN+rVV10, a gap as narrow as this crystal's is often half the real one, or less."]}, "run_times": {"this_property": ["HSE06 single point with band energies, 3 runs (10 atoms, 48 k-points): from 29 s (bands at 14 k-points) to 33 s (bands at 4 k-points) on 32 vCPUs (Intel Xeon), summing to 91 s.", "r²SCAN+rVV10 single point with independent-particle optics (10 atoms, 120 k-points, 60-point k-mesh for the optics, 119 bands, k·p interpolation between the k-points): 30 s on 16 vCPUs (Intel Xeon).", "r²SCAN+rVV10 single point with independent-particle optics (10 atoms, 120 k-points, 1 k-point for the optics, 14 empty bands): 28 s on 16 vCPUs (Intel Xeon).", "Together these used 64 vCPU-minutes."]}}